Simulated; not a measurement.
{"formula": "Pr2Ta3O8Se2", "space_group": "Pnnm", "property": "band gap", "method": {"name": "HSE06, without phonons or spin–orbit coupling, but for the values that name the coupling", "program": "our DFT code", "known_error": "In our tests on six semiconductors with 4f electrons in the core, HSE06's gap was narrower than the measured one, mostly an edge of absorption, by 0.35 eV on average and by up to 0.6."}, "notes": ["Real 4f levels can lie within the gap, and absorb light below it.", "Coordinates of k are in the reciprocal axes of the conventional cell.", "The remaining notes are on the crystal's structure and ground state.", "Pr is calculated as trivalent, with its 4f electrons held in the core, so their moment and levels are left out. Its PAW file is pslibrary's, regenerated with an added f projector that was set by agreement with VASP.", "Pr's filled 4f level can really lie above the anions' bands, and narrow the gap greatly. Pr₂O₃'s measured optical gap is 3.9 eV (quoted by Boust et al., arXiv:2110.00400), while in our test HSE06 gave 5.3 with Pr's 4f shell frozen.", "The ground state's values with spin–orbit coupling are our DFT code's without it, plus the changes that VASP finds in r²SCAN, since our DFT code can't add it with our PAW files that hold 4f electrons in the core."], "values": {"band_gap_eV": 2.0, "gap_type": "indirect, but nearly direct", "valence_top_at": "Γ", "conduction_bottom_at": "zone-boundary point k = (0.5, 0, 0.5)", "least_direct_gap_eV": 2.02, "least_direct_gap_at": "zone-boundary point k = (0.5, 0, 0.5)", "band_gap_with_spin_orbit_eV": 1.96, "least_direct_gap_with_spin_orbit_eV": 1.98}, "structure": {"cell": {"a": 9.93, "b": 11.933, "c": 7.636}, "sites": [["Pr", "4g", 0.2087, 0.3426, 0], ["Pr", "4g", 0.2735, 0.8506, 0], ["Ta", "4e", 0, 0, 0.2861], ["Ta", "8h", 0.136, 0.5833, 0.2497], ["O", "4g", 0.1345, 0.5517, 0], ["O", "4g", 0.3502, 0.0496, 0], ["O", "8h", 0.0559, 0.3977, 0.2546], ["O", "8h", 0.1971, 0.9761, 0.265], ["O", "8h", 0.2124, 0.7233, 0.248], ["Se", "4g", 0.0232, 0.1386, 0], ["Se", "4g", 0.481, 0.6636, 0]], "relaxed_in": "r²SCAN", "starting_structure": "a calculated one from the Materials Project"}, "ground_state": {"method": "r²SCAN", "program": "our DFT code", "energy_above_hull_meV_per_atom": 0, "band_gap_eV": 1.35, "band_gap_with_spin_orbit_eV": 1.31, "magnetic_order_without_4f_moments": "none"}, "notes_on_the_results": {"notes": ["The gap with spin–orbit coupling is HSE06's, less the 0.04 eV that the coupling takes from the gap in VASP's r²SCAN on this structure. That is only an estimate. The least direct gap with it is estimated in the same way. The coupling can't be added in our DFT code, since our PAW files with 4f electrons in the core are only scalar-relativistic."]}, "run_times": {"this_property": ["Our DFT code, HSE06 single point with band energies (60 atoms, 12 k-points, bands at 7 k-points): 9.1 h on 32 vCPUs (Intel Xeon)."]}}